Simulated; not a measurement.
{"formula": "Sn2Ta2O7", "space_group": "Fd-3m", "property": "relaxed structure and ground state", "method": {"name": "SCAN", "program": "VASP 6.6.1", "in_general": "The crystal is relaxed with density functional theory in VASP, a plane-wave PAW code, using SCAN, a meta-GGA functional, with spin. DFT starts from a learned potential's guess (PET-MAD or PET-OMat) where that lies near the starting structure, and from the starting structure too where the guess goes far. A few collinear magnetic orders are tried wherever a moment survives, and the relaxation keeps the starting symmetry unless such an order lowers it. All this is at 0 K, for perfectly ordered crystals, without zero-point energy, spin–orbit coupling, a Hubbard U or long-range dispersion forces. VASP gives the energies, forces and stresses, and our own optimiser moves the atoms and the cell, with the stress corrected for the finite cutoff."}, "structure": {"origin_choice": 2, "cell": {"a": 10.607}, "sites": [["Sn", "16c", 0, 0, 0], ["Ta", "16d", 0.5, 0.5, 0.5], ["O", "8a", 0.125, 0.125, 0.125], ["O", "48f", 0.438, 0.125, 0.125]], "relaxed_in": "SCAN", "starting_structure": "a calculated one from the Materials Project", "before_relaxation": {"space_group": "Fd-3m", "origin_choice": 2, "cell": {"a": 10.729}, "sites": [["Sn", "16c", 0, 0, 0], ["Ta", "16d", 0.5, 0.5, 0.5], ["O", "8a", 0.125, 0.125, 0.125], ["O", "48f", 0.438, 0.125, 0.125]]}}, "values": {"volume_Å3_per_atom": 13.56, "density_g_per_cm3": 7.92, "formation_energy_eV_per_atom": -2.329, "band_gap_eV": 1.69, "least_direct_gap_eV": 1.83, "magnetic_order": "none"}, "notes_on_the_results": {"notes": ["Relaxed Sn₂Ta₂O₇: space group Fd-3m, 22 atoms in the primitive cell, 13.56 Å³ per atom, 7.92 g/cm³", "Neighbours: Sn has 8 O (2 at 2.30 and 6 at 2.74 Å, the nearest two 180° apart). Ta has 6 O at 1.99 Å [TaO₆ octahedron]. O1 has 4 Sn at 2.30 Å. O2 has 2 Ta at 1.99 Å (141° apart) and 2 Sn at 2.74 Å. The shortest Sn–Sn distance is 3.75 Å, Sn–Ta 3.75 Å and Ta–Ta 3.75 Å.", "Formation energy: −2.329 eV per atom, from grey Sn (space group Fd-3m), bcc Ta (space group Im-3m) and O₂ molecules.", "Magnetism: no moments survive from a start with parallel spins.", "Band gap (SCAN): 1.69 eV, indirect, from L to Γ. The least direct gap is 1.83 eV, at L."]}, "run_times": {"this_calculation": ["VASP, SCAN single point, 2 runs (22 atoms): 8.9 min (16 k-points, spin-polarised, light settings) and 11 min (4×4×4 k-mesh) on 4 vCPUs (AMD EPYC).", "The learned potential PET-OMat, finite-difference Hessian to precondition DFT's relaxation (22 atoms): 12 s on 4 vCPUs (Intel Xeon).", "VASP, SCAN relaxation (22 atoms, 16 k-points, 3 steps): 8.9 min on 16 vCPUs (AMD EPYC).", "VASP, SCAN single point with band energies (22 atoms, 3×3×3 k-mesh, bands at 28 k-points): 22 min on 4 vCPUs (AMD EPYC).", "Together these used 5.1 vCPU-hours."]}}